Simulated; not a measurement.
{"formula": "Pb(OH)I", "space_group": "Pnma", "property": "point defect", "of": {"defect": "F on O's site"}, "method": {"name": "HSE06 supercell at one k-point, with the atoms held where r²SCAN left them after a search in PBEsol, and corrected for its size", "program": "VASP 6.6.1, with our DFT code for the band gap and the permittivities, and pydefect 0.10.1 for the correction"}, "notes": ["Charges from +3 to −1 were calculated, in a supercell of 64 atoms whose images lie 11.6 Å apart. There, at one mean-value k-point, away from Γ, VASP relaxed 18 defect structures with PBEsol, and then, with r²SCAN, the best at each charge that the defect held. A relaxation stops, often at its first step in the second functional, once it is predicted to gain under 4 meV more in the first or 8 meV in the second, and that gain is counted. One that runs out of steps may have up to 50 meV left. The size correction (after Kumagai and Oba) uses a static permittivity of 16 to 40 by axis.", "Only the nearest neighbours are listed, so longer bonds may be left out.", "In such a compound of Pb, HSE06's gap may be too wide as well as too narrow, and the levels' depths err with it.", "The remaining notes are on the crystal's structure and ground state.", "The gap in r²SCAN is typically 20 to 30% too narrow, by our tests.", "With spin–orbit coupling a gap in r²SCAN is usually too narrow, so it needn't be nearer the real one than the gap without."], "structure": {"cell": {"a": 7.915, "b": 4.233, "c": 10.557}, "sites": [["Pb", "4c", 0.1803, 0.25, 0.0794], ["O", "4c", 0.3858, 0.25, 0.4656], ["H", "4c", 0.3146, 0.25, 0.3911], ["I", "4c", 0.4483, 0.25, 0.8189]], "relaxed_in": "r²SCAN", "starting_structure": "a measured one from the Crystallography Open Database"}, "values": {"host_band_gap_eV": 3.68, "stable_charges": [1, -1], "transition_levels": [{"charges": "+1/-1", "above_valence_band_eV": 2.42, "below_conduction_band_eV": 1.27}]}, "ground_state": {"method": "r²SCAN", "program": "our DFT code", "energy_above_hull_meV_per_atom": 0, "magnetic_order": "none"}, "notes_on_the_results": {"notes": ["VASP then ran HSE06 on five of the defect's structures and on the perfect cell, with the atoms held. Those are the states that were stable in r²SCAN or might become so, and the hybrid hasn't tested any other charge. The valence-band top is the perfect cell's highest level, moved by r²SCAN's step from its k-point to the true top, and the gap of 3.7 eV is HSE06's by our DFT code. These values leave out spin–orbit coupling, which narrows the ground state's gap by 0.61 eV.", "As the Fermi level rises through the gap, the defect's charge goes from +1 to −1. (+1/−1) lies 2.42 eV above the valence-band top and 1.27 eV below the conduction-band bottom. It takes more than one electron at once (negative U), and there the charge 0 lies 0.80 eV higher.", "Counting from the valence-band top, the study from r²SCAN's energies, in the same gap, has (+1/−1) at 2.34 eV.", "At a charge of +1, it has 1 H at 0.98 Å, where O had 1 H at 0.97 Å, and lies 0.4 Å off the site, and one H atom has moved 0.7 Å off its site. At a charge of −1, it has 3 Pb at 2.30 to 2.50 Å, 1 H at 2.31 Å and 1 O at 2.71 Å, where O had 1 H at 0.97 Å, 3 Pb at 2.38 to 2.49 Å and 1 O at 2.88 Å, and lies 0.7 Å off the site, and one H atom has moved 1.6 Å off its site."], "on_the_method": {"known_error": "Twenty donors' levels were 0.13 eV from measured ones on average, but the eight deeper than 0.1 eV were 0.3 off and the worst 1.2."}}, "run_times": {"this_property": ["Our DFT code, r²SCAN single point, 2 runs (16 atoms): 9 s (36 k-points) and 16 s (120 k-points) on 4 vCPUs (AMD EPYC).", "Our DFT code, HSE06 single point with band energies (16 atoms, 20 k-points, bands at 7 k-points): 76 s on 16 vCPUs (Intel Xeon).", "Our DFT code, r²SCAN single point with band energies (16 atoms, 72 k-points, bands at 4 k-points): 9 s on 4 vCPUs (AMD EPYC).", "Our DFT code, r²SCAN DFPT Γ-point phonons, permittivity and Born charges with their ground state (16 atoms, 36 k-points, further k-points of its own for the field's response): 45 s on 16 vCPUs (AMD EPYC).", "Our DFT code, r²SCAN DFPT Γ-point phonons with their ground state (16 atoms, 120 k-points): 45 s on 16 vCPUs (AMD EPYC).", "pydefect, finite-size charge corrections, 31 runs: 1 to 4 s each on 4 vCPUs (AMD EPYC), summing to 85 s.", "Its runs, timed or not, include those on the perfect crystal, and the semilocal search for the defect's structures."]}}